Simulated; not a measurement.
{"formula": "Ce2TaMoN6", "space_group": "P2_1/c", "property": "optical response and colour of a metal", "method": {"name": "r²SCAN", "program": "dft", "known_error": "In our tests on 21 metals, its reflectance near 633 nm missed the measured one by 4 percentage points in the median, but by 19 to 28 in copper, TiN and AuAl₂, and in an earlier test by 38 in VN."}, "notes": ["The spectrum is that of independent particles, without local fields or spin–orbit coupling. The free electrons' damping isn't calculated, but taken as 0.1 eV. The transitions between bands are smeared by 0.1 eV, and their lifetimes, which would smooth peaks and dips, are left out.", "A reflectance is a flat surface's at normal incidence, and the colour is that of its mirror reflection in daylight. They and ε are means over polarisations. The film is free-standing and has that mean ε, and the sunlight is AM1.5G. The sphere is far smaller than the wavelength, and a value for a range is a mean over photon energy.", "Correlation, which makes the electrons of a narrow f band heavier, is left out, so the real plasma energies are probably lower. r²SCAN misplaces the f levels of Ce, so the transitions from or to them are unreliable.", "The lowest plasmon is taken as the first energy at which ε₁ rises through zero with an ε₂ under 2, or under 5 if that zero is sharp. The strongest peak of energy loss can lie far higher. Over 8 eV ε₁ often grazes zero, so the plasmon can be many eV wide, and another zero could have counted. Its energy hasn't been tested against measurement.", "The remaining notes are on the crystal's structure and ground state.", "r²SCAN leaves the 4f electron of trivalent Ce at the Fermi level, which can make an insulator a metal. A partly filled 4f shell has several states in r²SCAN, and a calculation can end in one that is up to 0.1 eV per atom above the lowest."], "values": {"unscreened_plasma_energy_of_free_electrons_eV": 2.36, "least_unscreened_plasma_energy_over_polarisations_eV": 2.15, "polarisation_of_plasmon_and_onset": "in the direction in which the crystal conducts best", "lowest_plasmon_eV": 13.74, "interband_onset_eV": null, "reflectance_percent": {"450 nm": 41, "550 nm": 45, "633 nm": 45, "650 nm": 46}, "permittivity_at_633_nm": {"ε1": 8.7, "ε2": 17}, "interband_ε2": {"0.5 eV": 21, "0.75 eV": 14, "1 eV": 11, "1.25 eV": 9.3, "1.5 eV": 12, "2 eV": 16, "3 eV": 11, "5 eV": 8.4}, "colour_CIELAB": {"L*": 72, "a*": -1, "b*": 4, "C*": 4}, "sunlight_absorbed_by_an_opaque_piece_percent": 57, "daylight_through_a_10_nm_film_percent": 29, "width_of_hyperbolic_range_eV": 0.0, "absorption_of_a_small_sphere_in_water_um2_per_um3": {"400 to 700 nm": 14, "700 to 1350 nm": 4.4}, "mean_interband_ε2_from_800_to_2500_nm": 12}, "structure": {"cell": {"a": 5.544, "b": 5.653, "c": 9.638, "beta": 125.05}, "sites": [["Ce", "4e", 0.2559, 0.05, 0.75], ["Ta", "2a", 0, 0, 0], ["Mo", "2d", 0.5, 0, 0.5], ["N", "4e", 0.1632, 0.0239, 0.2526], ["N", "4e", 0.247, 0.6958, 0.0462], ["N", "4e", 0.3519, 0.2011, 0.0472]], "relaxed_in": "r²SCAN", "starting_structure": "a calculated one from the Alexandria database"}, "ground_state": {"method": "r²SCAN", "program": "dft", "energy_above_hull_meV_per_atom": 24, "magnetic_order": "none"}, "notes_on_the_results": {"notes": ["The free electrons' plasma energy is 2.36 eV (2.5 along c, 2.4 along b and 2.1 perpendicular to the bc plane). The plasmon is given for light polarised in the direction in which the crystal conducts best. That polarisation's ε₁ first rises through zero at 0.56 eV, but with an ε₂ of 21 that is too damped to count as a plasmon. The lowest zero that is sharp, or has little loss, is the plasmon at 13.74 eV.", "Up to 8 eV, the mean ε₂ of the transitions between bands has a local peak of 17 at 1.9 eV. For light polarised in the direction in which the crystal conducts best, the ε₂ of the transitions between bands is already over 1 at 0.3 eV, the lowest energy that is looked at, so no onset is given. A clear window, in which it stays under 1 just above the plasmon, is looked for only where the plasmon lies under 5 eV.", "At 633 nm, depending on the polarisation, the reflectance runs from 44 to 47%, a contrast of 4 points by the unrounded values.", "The absorption of a small sphere of it in water has no strong, clear peak between 0.5 and 5 eV, but rises to 41 μm² per μm³ by 5 eV. The sphere's plasmon needs ε₁ near −3.5 and a small ε₂.", "From 0.46 eV to 0.74 eV, ε₁ is negative for one polarisation and positive for another. But to count as hyperbolic it has to be larger in size than ε₂ in both, and no such range is 0.05 eV wide. Within that stretch it comes nearest at 0.66 eV, where ε is −2.4 + 18i along b and 2.8 + 20i nearly perpendicular to the bc plane."]}, "run_times": {"this_property": ["r²SCAN single point with independent-particle optics (20 atoms, 240 k-points, 60-point k-mesh for the optics, 231 bands, k·p interpolation between the k-points): 82 s on 16 vCPUs (Intel Xeon)."]}}